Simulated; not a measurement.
{"formula": "Ca2HfNbN4", "space_group": "P2/m", "property": "Bader charges", "method": {"name": "r²SCAN, with Bader's analysis of the density", "program": "our DFT code", "known_error": "In our tests on over 100 crystals, our DFT code's and VASP's mean charges of an element differed by 0.01 e in the median, and by about 0.3 e at most, in perchlorates, where our DFT code's match a calculation with all the electrons."}, "notes": ["A Bader charge is not an oxidation state: in a salt it's usually smaller, and in an alloy it also counts how the atoms share the space.", "Our own script averages the atoms' charges, and gives any maximum of the density on a bond between two like atoms of a non-metal or metalloid to those atoms.", "Electrons between the atoms, as in an electride, count as an atom's unless the density has a maximum there.", "The values leave out spin–orbit coupling."], "values": {"mean_charges_e": {"Ca": 1.39, "Hf": 2.31, "Nb": 2.21, "N": -1.83}, "mean_basin_volumes_Å3": {"Ca": 11.3, "Hf": 10.7, "Nb": 10.9, "N": 13.9}}, "structure": {"cell": {"a": 5.588, "b": 3.222, "c": 5.857, "beta": 108.44}, "sites": [["Ca", "1a", 0, 0, 0], ["Ca", "1e", 0.5, 0.5, 0], ["Hf", "1f", 0, 0.5, 0.5], ["Nb", "1g", 0.5, 0, 0.5], ["N", "2m", 0.2436, 0, 0.7123], ["N", "2n", 0.2659, 0.5, 0.2863]], "relaxed_in": "r²SCAN", "starting_structure": "a calculated one from the Alexandria database"}, "ground_state": {"method": "r²SCAN", "program": "our DFT code", "energy_above_hull_meV_per_atom": 14, "magnetic_order": "none"}, "run_times": {"this_property": ["Our DFT code, r²SCAN single point with Bader charges (8 atoms, 896 k-points): 12 s on 16 vCPUs (AMD EPYC)."]}}